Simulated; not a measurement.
{"formula": "Sr3Ag11", "space_group": "Immm", "property": "Bader charges", "method": {"name": "r²SCAN, with Bader's analysis of the density", "program": "our DFT code", "known_error": "In our tests on over 100 crystals, our DFT code's and VASP's mean charges of an element differed by 0.01 e in the median, and by about 0.3 e at most, in perchlorates, where our DFT code's match a calculation with all the electrons."}, "notes": ["Sites are numbered by element in the order of the structure's list, and are given only where an element's atoms differ by 0.05 e or more.", "A Bader charge is not an oxidation state: in a salt it's usually smaller, and in an alloy it also counts how the atoms share the space.", "Our own script averages the atoms' charges, and gives any maximum of the density on a bond between two like atoms of a non-metal or metalloid to those atoms.", "Electrons between the atoms, as in an electride, count as an atom's unless the density has a maximum there."], "values": {"mean_charges_e": {"Sr": 1.41, "Ag": -0.38}, "charges_of_unlike_sites_e": {"Ag1": -0.27, "Ag2": -0.28, "Ag3": -0.37, "Ag4": -0.48}, "mean_basin_volumes_Å3": {"Sr": 19.7, "Ag": 23.5}}, "structure": {"cell": {"a": 4.66, "b": 9.881, "c": 13.8}, "sites": [["Sr", "2a", 0, 0, 0], ["Sr", "4i", 0, 0, 0.3071], ["Ag", "2d", 0.5, 0, 0.5], ["Ag", "4h", 0, 0.205, 0.5], ["Ag", "8l", 0, 0.2787, 0.1231], ["Ag", "8l", 0, 0.3575, 0.3252]], "relaxed_in": "r²SCAN", "starting_structure": "a calculated one from the Open Quantum Materials Database"}, "ground_state": {"method": "r²SCAN", "program": "our DFT code", "energy_above_hull_meV_per_atom": 22, "magnetic_order": "none"}, "run_times": {"this_property": ["Our DFT code, r²SCAN single point with Bader charges (14 atoms, 288 k-points): 18 s on 16 vCPUs (AMD EPYC)."]}}